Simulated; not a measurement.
{"formula": "CdHf2TeO8", "space_group": "Cmmm", "property": "relaxed structure and formation energy", "method": {"name": "r²SCAN", "program": "dft", "known_error": "On oxides and halides in our tests, it missed measured formation enthalpies by 0.07 eV per atom and volumes by 1% on average. Its competing phases and elements may have used any of our builds. Put on one zero, their energies agreed within 0.13 meV per atom in nine of ten, but about one magnetic run in fifty ended in another state."}, "notes": ["A learned potential took the relaxation's first steps, and DFT finished it. No distortion of lower symmetry was looked for, except any that an order of spins or orbitals brings, so the crystal may be unstable against one.", "The values with spin–orbit coupling rest on a further run, with no atom moved. All the others leave it out.", "The hull is built from a list of measured and predicted phases of these elements, in the same method. Most of those were relaxed by a learned potential and then loosely by DFT, which in a few left the potential's cell as it was.", "In our tests the cohesive energies of 22 transition metals missed by 0.4 eV per atom on average, and a compound carries its elements' errors in proportion.", "A label such as O1 counts that element's sites, in the structure's order.", "The formation energy is relative to hcp Cd, hcp Hf, trigonal Te and O₂ molecules.", "Our list of phases has no other structure of this formula, so none was compared.", "The gap in r²SCAN is typically 20 to 30% too narrow, by our tests."], "structure": {"cell": {"a": 6.74, "b": 6.799, "c": 6.548}, "sites": [["Cd", "2a", 0, 0, 0], ["Hf", "4l", 0, 0.5, 0.2444], ["Te", "2d", 0, 0, 0.5], ["O", "4i", 0, 0.3177, 0], ["O", "4j", 0, 0.2884, 0.5], ["O", "8o", 0.1962, 0, 0.2887]], "relaxed_in": "r²SCAN", "before_relaxation": {"source": "a calculated one from the Alexandria database", "space_group": "Cmmm", "cell": {"a": 6.806, "b": 6.867, "c": 6.59}, "sites": [["Cd", "2a", 0, 0, 0], ["Hf", "4l", 0, 0.5, 0.2444], ["Te", "2d", 0, 0, 0.5], ["O", "4i", 0, 0.3195, 0], ["O", "4j", 0, 0.2901, 0.5], ["O", "8o", 0.1973, 0, 0.2876]]}}, "values": {"formation_energy_eV_per_atom": -2.465, "energy_above_hull_meV_per_atom": 34, "cohesive_energy_eV_per_atom": 5.7, "band_gap_eV": 2.75, "gap_is_direct": false, "least_direct_gap_eV": 3.01, "density_g_per_cm3": 8.02, "volume_Å3_per_atom": 12.5, "magnetic_order": "none", "formation_energy_with_spin_orbit_eV_per_atom": -2.456, "band_gap_with_spin_orbit_eV": 2.75, "least_direct_gap_with_spin_orbit_eV": 3.01, "dimensions_of_bonding": 3, "is_polar": false, "nearest_neighbours_Å": {"Te–O": 1.91, "Hf–O": 2.02, "Cd–O": 2.16}, "neighbours": {"Cd": "6 O (2 at 2.16 and 4 at 2.31 Å) [CdO₆ octahedron, angles 70 to 110°]", "Hf": "6 O (2 at 2.02, 2 at 2.07 and 2 at 2.21 Å) [HfO₆ octahedron, angles 76 to 102°]", "Te": "6 O (4 at 1.91 and 2 at 1.96 Å) [TeO₆ octahedron]", "O1": "2 Hf at 2.02 Å and 1 Cd at 2.16 Å", "O2": "1 Te at 1.96 Å and 2 Hf at 2.21 Å", "O3": "1 Te at 1.91 Å, 1 Hf at 2.07 Å and 1 Cd at 2.31 Å"}, "shortest_distances_of_other_pairs_Å": {"Hf–Hf": 3.2, "Cd–Hf": 3.73}, "lowest_mixture_of_other_formulas": [{"formula": "CdHfTeO6", "space_group": "P321", "share_of_atoms": 0.75, "formation_energy_eV_per_atom": -2.065, "structure_is_from": "our own calculations"}, {"formula": "HfO2", "space_group": "P2_1/c", "share_of_atoms": 0.25, "formation_energy_eV_per_atom": -3.802, "structure_is_from": "the Materials Project"}], "energy_above_that_mixture_meV_per_atom": 34}, "notes_on_the_results": {"notes": ["Through its 6 O, Cd shares edges with 2 Te, and corners with 8 Hf. Through its 6 O, Hf shares edges with 2 Hf, and corners with 4 Cd and 4 Te. Through its 6 O, Te shares edges with 2 Cd, and corners with 8 Hf.", "No moments survive from a start with parallel spins.", "The band gap is indirect, from a point near k = (0, 0.5, 0.5) to the zone-boundary point k = (0, 1, 0). The least direct gap lies at Γ. Here k is in the reciprocal axes of the conventional cell."]}, "run_times": {"relaxation_and_ground_state": ["The learned potential PET-MAD, first guess at the structure, which DFT may not use (12 atoms): 9 s on 4 vCPUs (AMD EPYC).", "r²SCAN single point, 3 runs (12 atoms): from 9 s (36 k-points) to 19 s (256 k-points) on 4 vCPUs (Intel Xeon), summing to 41 s.", "r²SCAN relaxation (12 atoms, 72 k-points, 6 steps): 18 s on 4 vCPUs (Intel Xeon).", "r²SCAN single point with band energies, 2 runs (12 atoms, 72 k-points): 13 s (bands at 31 k-points) and 22 s (bands at 91 k-points) on 4 vCPUs (Intel Xeon).", "r²SCAN+SOC single point with band energies (12 atoms, 36 k-points, bands at 11 k-points): 25 s on 4 vCPUs (Intel Xeon).", "Together these used 8.5 vCPU-minutes."]}}